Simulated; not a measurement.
{"material": "amorphous Hf₅₆Sc₄₄ oxide", "nominal_atomic_percent": {"Hf": 20.14, "O": 64.03, "Sc": 15.83}, "how_its_cells_were_made": "The learned potential PET-MAD-S 1.6 cooled 6 melts of about 101 atoms (starting temperature 3900 to 4500 K) at 86 to 300 K/ps, with its pressure corrected to DFT's, to 45% of their starting temperature, and then to 300 K in a few ps. VASP, in r²SCAN+rVV10 without spin, then relaxed each glass's atoms and volume at 0 K. Springs kept the hot anions from pairing. So fast a quench leaves more disorder than a real glass has, and the composition may really crystallise or unmix.", "cell": "Number 3 of 6. One cell's values scatter about the glass's.", "atoms_in_the_cell": {"Hf": 21, "O": 66, "Sc": 16}, "structure": {"method": "A learned potential's quench, last relaxed in r²SCAN+rVV10 by our DFT code.", "cubic_cell_side_angstrom": 10.698, "positions_angstrom": {"Hf": [[8.48, 5.34, 8.4], [10.21, 8.46, 2.61], [5.64, 3.29, 4.3], [4.83, 5.14, 1.24], [8.72, 8.19, 6.0], [8.3, 0.43, 3.86], [3.5, 8.87, 6.97], [6.54, 0.96, 6.63], [9.15, 0.08, 8.61], [3.4, 1.11, 5.6], [0.88, 3.47, 0.99], [3.07, 4.14, 6.17], [1.93, 6.79, 1.21], [3.59, 5.8, 9.04], [8.72, 5.95, 0.94], [5.49, 1.17, 2.08], [1.06, 6.73, 6.88], [3.73, 8.98, 0.06], [1.8, 1.03, 8.64], [5.9, 6.12, 6.49], [8.09, 2.55, 0.46]], "O": [[8.79, 9.24, 10.1], [7.03, 7.46, 5.12], [7.74, 7.1, 7.45], [10.0, 4.54, 10.66], [10.2, 3.68, 4.71], [7.46, 1.96, 2.62], [9.21, 5.82, 3.04], [1.76, 0.52, 4.45], [9.87, 4.03, 7.66], [7.99, 6.62, 9.93], [3.58, 9.36, 4.33], [5.3, 7.55, 3.32], [7.46, 10.09, 5.44], [4.66, 1.23, 3.89], [4.07, 10.69, 1.35], [10.5, 7.19, 0.84], [2.34, 10.57, 6.96], [0.85, 9.73, 1.9], [9.99, 1.12, 4.73], [9.75, 9.17, 4.45], [9.83, 9.23, 7.34], [7.57, 3.81, 9.61], [5.61, 1.7, 8.34], [1.57, 8.43, 6.01], [10.5, 6.5, 8.56], [0.02, 1.06, 7.34], [4.62, 9.03, 8.69], [1.06, 4.34, 2.7], [4.9, 10.41, 6.28], [5.89, 9.08, 0.07], [8.25, 7.9, 2.05], [4.65, 4.3, 10.11], [1.19, 2.58, 9.8], [2.65, 2.89, 4.65], [1.56, 1.68, 1.85], [0.44, 10.38, 9.59], [4.69, 4.93, 5.03], [4.48, 4.73, 7.5], [1.93, 5.12, 10.6], [5.46, 6.63, 8.42], [2.0, 4.98, 7.79], [5.03, 2.46, 6.04], [3.34, 5.78, 2.4], [7.07, 4.68, 4.13], [6.56, 1.11, 0.29], [7.47, 2.09, 5.08], [9.15, 10.43, 2.08], [9.28, 1.32, 10.2], [3.99, 6.82, 0.08], [7.98, 4.19, 1.54], [7.08, 4.57, 7.15], [6.51, 6.06, 1.42], [1.86, 8.2, 10.38], [4.5, 7.53, 5.87], [3.1, 8.38, 1.94], [1.94, 5.69, 5.34], [7.07, 10.11, 8.26], [5.11, 3.3, 2.25], [1.07, 7.23, 3.14], [8.22, 1.57, 7.56], [6.56, 10.21, 2.87], [2.66, 7.37, 8.06], [9.9, 2.45, 1.75], [2.65, 2.34, 7.2], [3.28, 0.17, 9.67], [10.02, 6.68, 5.73]], "Sc": [[5.44, 0.16, 9.45], [8.62, 3.69, 3.34], [5.84, 3.61, 8.58], [5.62, 9.13, 4.51], [0.51, 10.27, 5.86], [10.69, 0.58, 0.89], [2.65, 10.27, 2.77], [0.92, 2.32, 3.76], [6.69, 8.12, 9.05], [3.42, 7.26, 3.87], [0.57, 4.4, 9.02], [7.05, 6.58, 3.29], [10.63, 8.27, 9.74], [7.56, 9.52, 1.07], [9.52, 2.49, 6.36], [0.24, 5.55, 4.11]]}}, "density": {"method": "The volume that VASP's r²SCAN+rVV10 gave after the learned potential's quench.", "known_error": "It was 4% from the measured density (root mean square) in 45 oxide glasses and dense films.", "g_per_cm3": 7.49}, "thermal_conductivity": {"method": "Calculated by the harmonic theory of Allen and Feldman, in r²SCAN+rVV10 without spin, by our plane-wave PAW DFT code. That relaxed the cell's atoms again at its volume, to 0.003 eV/Å, and found its force constants by perturbation theory, at 500 eV and Γ. They were interpolated to 4×4×4 wavevectors, with the long-ranged forces of the Born charges. A mode's diffusivity sums its couplings to the others by the heat flux, and we gave that sum's delta function a Gaussian's standard deviation of 1.1 meV, which is four spacings of the lower half of the modes. The modes have Bose–Einstein statistics, and the structure is frozen at every temperature. Anharmonicity, the long free paths of sound waves, any electrons' heat and a film's interfaces are left out.", "known_error": "It usually reads low, and it failed its check on films. For about 55 bulk oxide glasses at room temperature, it gave a median 0.8 of the measured value, and 0.65 to 1.1 for eight in ten. About a quarter of those were measured as diffusivities, which we multiplied by our own heat capacities. For 19 oxide and nitride films the median was 0.8 too, but that range was 0.5 to 1.6, and it predicted the changes between one laboratory's films no better than assuming none. In–Zn and In–Ga–Zn oxides read 0.45 to 0.75, and no oxide of Hf or Zr could be checked. Other temperatures are nearly unchecked, and the cold values can be much lower still, as Si₃N₄'s was at 100 K.", "at_300_k_w_per_m_k": 0.934, "along_x_y_and_z_at_300_k_w_per_m_k": [0.944, 0.926, 0.933], "by_temperature_w_per_m_k": {"100 K": 0.425, "150 K": 0.617, "200 K": 0.761, "250 K": 0.863, "300 K": 0.934, "400 K": 1.02, "500 K": 1.07, "600 K": 1.1}}, "dielectric_response": {"method": "Perturbation theory in r²SCAN+rVV10 by our DFT code, on a shifted 2×2×2 mesh, with the ions' part from the harmonic modes at Γ. One soft mode can dominate that part in a cell.", "known_error": "These weren't themselves checked against measurements. In 356 oxide cells both constants were a median 2% above those of a method in VASP, whose static constant erred by about 25% against measured oxides. That one was 1.6 to 1.8 times too high for five of nine films with much La or Zr, and only 0.4 to 0.6 of the four highest measured constants, those of Nb₂O₅, SrTa₂O₆, LaLuO₃ and a bismuth borate.", "electronic_dielectric_constant": 4.46, "static_dielectric_constant": 21.2, "mean_born_charges_e": {"Hf": 4.94, "O": -2.5, "Sc": 3.85}}, "notes_on_the_results": {"remarks": ["2 of the 6 melts showed Bragg peaks at first, and ended amorphous only when cooled again, faster."]}, "run_times": ["r²SCAN+rVV10 relaxation, perturbation theory with a field and Allen–Feldman sums in our DFT code (103 atoms): 761 s on 16 vCPUs (AMD EPYC)."]}